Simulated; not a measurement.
{"formula": "FrAmW2O8", "space_group": "P-1", "property": "electric field gradients and quadrupole couplings", "method": {"name": "r²SCAN+U (U = 3 eV on W)", "program": "dft", "known_error": "In our tests on 74 crystals, none a known magnet or with a U, 83 quadrupole couplings lay typically 10% from the measured ones, but small ones can be far off, and in four salts with nearly degenerate d orbitals Fe's Mössbauer splittings were mostly 1.6 to 3 times too large."}, "notes": ["The gradients are for atoms at rest. Vzz is the tensor's principal value of largest size. A coupling is the size of eQVzz/h, for the isotope's tabulated quadrupole moment Q (Stone, IAEA, INDC(NDS)-0833, 2021). A site's number counts its element's sites in the structure's order.", "Spin–orbit coupling is left out, which can move the gradients at and beside Am and W. In our tests it moved some heavy elements' by next to nothing, and Bi's in Bi₂Se₃ by over half.", "The gradients are those of the magnetic state, whose order, uneven filling of the orbitals or slight distortion can give a site a gradient or an asymmetry that the structure's symmetry forbids. Where it makes a site's atoms differ, the largest is given. An NQR line leaves out the hyperfine field of that order, which would split it.", "The remaining notes are on the crystal's structure and ground state.", "Nearly all the compounds of Am and Fr from which the hull is built are copies of like elements' compounds, so a missing competing phase is likelier than usual.", "A partly filled 5f shell has several states in r²SCAN, and a calculation can end in one that is up to 0.1 eV per atom above the lowest, with another gap and another ranking of the magnetic orders. An order of the 5f electrons can distort a crystal far more here than it really does: in our tests it strained a cubic one by 3.5%. In our tests against measurement, r²SCAN bound trivalent americium too weakly, by about 0.8 eV for each Am atom, and tetravalent by 0.4. So it can make americium divalent where it really isn't.", "The ground state's moments on americium are the spins alone, without the orbital moments that spin–orbit coupling brings. In trivalent americium, the usual kind, the orbital moment cancels the spin, so americium may really have no moment.", "r²SCAN puts the filled 5f levels of americium too high and the empty ones too low, so the real gap may be much wider than r²SCAN's, as it was by 1.5 to 2 eV in our tests of three dioxides.", "With spin–orbit coupling a gap in r²SCAN+U is usually too narrow, so it needn't be nearer the real one than the gap without.", "r²SCAN+U can choose the wrong magnetic order, or give one to a crystal that really has none."], "caution": "Some of these results are doubtful; see the notes after them.", "values": {"sites": {"Fr": {"Vzz_1e21_V_per_m2": 9.76, "asymmetry": 0.39}, "Am": {"Vzz_1e21_V_per_m2": null}, "W1": {"Vzz_1e21_V_per_m2": 31.2, "asymmetry": 0.56}, "W2": {"Vzz_1e21_V_per_m2": 27.4, "asymmetry": 0.65}, "O1": {"Vzz_1e21_V_per_m2": -2.25, "asymmetry": 0.42, "Vzz_axis": "at 73° to its shortest bond (to W)", "isotope": "17O", "quadrupole_coupling_size_MHz": 1.4, "highest_NQR_line_MHz": 0.406}, "O2": {"Vzz_1e21_V_per_m2": -2.59, "asymmetry": 0.9, "Vzz_axis": "at 52° to its shortest bond (to W)", "isotope": "17O", "quadrupole_coupling_size_MHz": 1.61, "highest_NQR_line_MHz": 0.431}, "O3": {"Vzz_1e21_V_per_m2": -2.21, "asymmetry": 0.81, "Vzz_axis": "at 74° to its shortest bond (to W)", "isotope": "17O", "quadrupole_coupling_size_MHz": 1.37, "highest_NQR_line_MHz": 0.373}, "O4": {"Vzz_1e21_V_per_m2": 3.24, "asymmetry": 0.26, "Vzz_axis": "along b", "isotope": "17O", "quadrupole_coupling_size_MHz": 2.01, "highest_NQR_line_MHz": 0.594}, "O5": {"Vzz_1e21_V_per_m2": -3.2, "asymmetry": 0.48, "Vzz_axis": "at 90° to its shortest bond (to W)", "isotope": "17O", "quadrupole_coupling_size_MHz": 1.98, "highest_NQR_line_MHz": 0.571}, "O6": {"Vzz_1e21_V_per_m2": 3.48, "asymmetry": 0.32, "Vzz_axis": "along b", "isotope": "17O", "quadrupole_coupling_size_MHz": 2.16, "highest_NQR_line_MHz": 0.634}, "O7": {"Vzz_1e21_V_per_m2": 2.56, "asymmetry": 0.73, "Vzz_axis": "at 25° to its shortest bond (to W)", "isotope": "17O", "quadrupole_coupling_size_MHz": 1.59, "highest_NQR_line_MHz": 0.439}, "O8": {"Vzz_1e21_V_per_m2": -3.0, "asymmetry": 0.47, "Vzz_axis": "at 90° to its shortest bond (to W)", "isotope": "17O", "quadrupole_coupling_size_MHz": 1.86, "highest_NQR_line_MHz": 0.537}}}, "structure": {"cell": {"a": 7.63, "b": 7.681, "c": 7.814, "alpha": 62.73, "beta": 89.45, "gamma": 62.63}, "sites": [["Fr", "2i", 0.2019, 0.2456, 0.3102], ["Am", "2i", 0.2408, 0.741, 0.2892], ["W", "2i", 0.3039, 0.7243, 0.8171], ["W", "2i", 0.3098, 0.2224, 0.8111], ["O", "2i", 0.0571, 0.2964, 0.7182], ["O", "2i", 0.0616, 0.8705, 0.8657], ["O", "2i", 0.229, 0.7853, 0.5684], ["O", "2i", 0.2504, 0.4289, 0.8816], ["O", "2i", 0.3708, 0.9723, 0.0799], ["O", "2i", 0.3795, 0.9283, 0.7594], ["O", "2i", 0.3878, 0.3564, 0.5835], ["O", "2i", 0.4115, 0.5369, 0.1211]], "relaxed_in": "r²SCAN+U (U = 3 eV on W)", "starting_structure": "a guess, made by putting other elements into another crystal's structure, with its cell estimated from like compounds, by learned potentials and a fit to DFT's volumes"}, "ground_state": {"method": "r²SCAN+U", "program": "dft", "energy_above_hull_meV_per_atom": 15, "magnetic_order": "ferromagnetic", "kind_of_order_is_decided_in_this_method": false}, "notes_on_the_results": {"notes": ["In 10²¹ V/m², Vzz comes out as −17.6 (asymmetry 0.94) at Am. That isn't given as a value, since the f shell may be partly filled, and this calculation can't be relied on for which of its orbitals are filled.", "By Löwdin's projections, O4's p orbital along the axis of Vzz holds 1.58 electrons, and the two across it 1.66 each on average; O5's p orbital along the axis of Vzz holds 1.72 electrons, and the two across it 1.63 each on average; O6's p orbital along the axis of Vzz holds 1.58 electrons, and the two across it 1.66 each on average. These counts move charge from anions to cations, so they compare only between sites with like neighbours, and to about 0.03 electron. In our tests an imbalance of under 0.2 electron followed the gradient poorly.", "We haven't compared a gradient at Fr, W1 and W2 with measurement, so the known error doesn't cover it.", "Where the asymmetry is near 1, Vzz's sign and axis say little.", "The remaining notes are on the crystal's structure and ground state.", "The crystal's relaxation began in space group C2/c with 24 atoms in the primitive cell, and didn't keep that symmetry.", "The magnetic order is undecided, since the lowest states are too close to rank with confidence.", "The gap depends on the order: in r²SCAN+U and on the same k-points, another state, with opposed spins and no net moment, has a gap that is 0.15 eV wider."]}, "run_times": {"this_property": ["r²SCAN+U single point with electric field gradients (48 atoms, 64 k-points, spin-polarised): 9.2 min on 16 vCPUs (Intel Xeon).", "r²SCAN+U single point (48 atoms, 64 k-points, spin-polarised): 11 min on 16 vCPUs (AMD EPYC).", "Together these used 5.2 vCPU-hours."]}}